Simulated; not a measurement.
{"series": "Core levels after adsorption of AlH3(NMe3) on the metals, nitrides and oxides that meet in selective deposition", "what_changes": "the surface", "about": "These values are gathered from the members' own records, and the series may have further members that aren't given here. A pair of members is compared in the methods that have both. The methods disagree on it if two put it in opposite orders, each by more than any stated margin, and it's otherwise too close to tell if one is within that margin. Signs are counted likewise. A percentage is null where the mean size is within the margin. Agreement between methods doesn't show that they're right.", "quantities": [{"quantity": "Al 2p3/2 binding energy from the Fermi level, in eV", "methods_and_checks": ["Plane-wave PAW DFT in VASP 6.6.1, as the difference of total energies with and without a core hole, corrected on a surface for the hole's periodic images. Each functional takes the same structure, which r²SCAN+rVV10 in our DFT code relaxed, mostly from a learned potential's proposal. Each element's binding energies are tied to one measured line, so the functionals' agreement on their size shows little, and it's their changes between members that test them. The runs have a frozen core, and on our test molecules r²SCAN's 2p shifts of Al, Si, P and S were on average 6 to 7% larger than all-electron PySCF's, by up to 0.6 eV, and some metals' were off by as large a share or more. A small shift whose initial- and final-state parts nearly cancel can be off by a larger one. A member with unlike atoms of an element gives the sort that its note names. Unless the quantity names an element, that atom can be of another element from one member to the next, as the one that binds comes first. Outside metals each face has its own zero, its vacuum level, so a change of binding energy between faces includes that of their potentials, and spectra wouldn't show it as it stands. Members can differ in their site and coverage, and their own records have the known errors."], "members": [{"member": "bare Cu(111)", "note": "2p3/2 of Al in AlH3(NMe3), bonded to 3 H and N, and to 3 Cu of the surface; its sort is unchecked against measurements", "r²SCAN": 73.31, "RPBE": 73.33, "PBEsol": 73.21}, {"member": "bare Ru(0001)", "note": "2p3/2 of Al in AlH3(NMe3), bonded to 3 H and N, and to 3 Ru of the surface; its sort is unchecked against measurements", "r²SCAN": 73.25, "RPBE": 73.28, "PBEsol": 73.17}, {"member": "Ru(0001), with a quarter layer of O in hcp hollows (2×2)", "note": "2p3/2 of Al in AlH3(NMe3), bonded to 3 H and N, and to O of the surface; its sort is unchecked against measurements", "r²SCAN": 72.93, "RPBE": 72.97, "PBEsol": 72.81}, {"member": "bare Mo(110)", "note": "2p3/2 of Al in AlH3(NMe3), bonded to 3 H and N, and to 3 Mo of the surface; its sort is unchecked against measurements", "r²SCAN": 73.21, "RPBE": 73.25, "PBEsol": 73.15}], "agreement": {"margin": 0.1, "all methods": {"on_each_member's_sign": {"agree": 4, "disagree": 0}, "on_each_pair's_order": {"agree": 3, "disagree": 0, "too_close_to_tell": 3}}, "RPBE against r²SCAN": {"on_each_member's_sign": {"agree": 4, "disagree": 0}, "on_each_pair's_order": {"agree": 3, "disagree": 0, "too_close_to_tell": 3}, "mean_difference": 0.0325, "mean_absolute_difference_as_percent_of_the_mean_size": 0.0, "mean_absolute_difference_in_changes_between_members_as_percent_of_their_mean_size": 5.9}, "PBEsol against r²SCAN": {"on_each_member's_sign": {"agree": 4, "disagree": 0}, "on_each_pair's_order": {"agree": 3, "disagree": 0, "too_close_to_tell": 3}, "mean_difference": -0.09, "mean_absolute_difference_as_percent_of_the_mean_size": 0.1, "mean_absolute_difference_in_changes_between_members_as_percent_of_their_mean_size": 16.9}}}, {"quantity": "shift from free AlH3(NMe3)'s Al bonded to 3 H and N, in eV", "methods_and_checks": ["Plane-wave PAW DFT in VASP 6.6.1, as the difference of total energies with and without a core hole, corrected on a surface for the hole's periodic images. Each functional takes the same structure, which r²SCAN+rVV10 in our DFT code relaxed, mostly from a learned potential's proposal. Each element's binding energies are tied to one measured line, so the functionals' agreement on their size shows little, and it's their changes between members that test them. The runs have a frozen core, and on our test molecules r²SCAN's 2p shifts of Al, Si, P and S were on average 6 to 7% larger than all-electron PySCF's, by up to 0.6 eV, and some metals' were off by as large a share or more. A small shift whose initial- and final-state parts nearly cancel can be off by a larger one. A member with unlike atoms of an element gives the sort that its note names. Unless the quantity names an element, that atom can be of another element from one member to the next, as the one that binds comes first. Outside metals each face has its own zero, its vacuum level, so a change of binding energy between faces includes that of their potentials, and spectra wouldn't show it as it stands. Members can differ in their site and coverage, and their own records have the known errors."], "members": [{"member": "bare Cu(111)", "note": "2p3/2 of Al in AlH3(NMe3), bonded to 3 H and N, and to 3 Cu of the surface; counted from free AlH3(NMe3)'s Al bonded to 3 H and N; its sort is unchecked against measurements", "r²SCAN": -0.32, "RPBE": -0.51, "PBEsol": -0.3}, {"member": "bare Ru(0001)", "note": "2p3/2 of Al in AlH3(NMe3), bonded to 3 H and N, and to 3 Ru of the surface; counted from free AlH3(NMe3)'s Al bonded to 3 H and N; its sort is unchecked against measurements", "r²SCAN": -0.18, "RPBE": -0.3, "PBEsol": -0.08}, {"member": "Ru(0001), with a quarter layer of O in hcp hollows (2×2)", "note": "2p3/2 of Al in AlH3(NMe3), bonded to 3 H and N, and to O of the surface; counted from free AlH3(NMe3)'s Al bonded to 3 H and N; its sort is unchecked against measurements", "r²SCAN": -0.34, "RPBE": -0.46, "PBEsol": -0.32}, {"member": "bare Mo(110)", "note": "2p3/2 of Al in AlH3(NMe3), bonded to 3 H and N, and to 3 Mo of the surface; counted from free AlH3(NMe3)'s Al bonded to 3 H and N; its sort is unchecked against measurements", "r²SCAN": -0.64, "RPBE": -0.76, "PBEsol": -0.54}, {"member": "hydroxylated α-Al₂O₃(0001), with 15.3 bridging OH per nm²", "note": "2p3/2 of Al in AlH3(NMe3), bonded to 3 H and N, and to O of the surface; counted from free AlH3(NMe3)'s Al bonded to 3 H and N; its sort is unchecked against measurements", "r²SCAN": -1.08, "HSE06": -1.08, "PBEsol": -1.12}, {"member": "α-cristobalite SiO₂(101) with 4.9 single silanols per nm²", "note": "2p3/2 of Al in AlH3(NMe3) (which has no bond to the surface), bonded to 3 H and N; counted from free AlH3(NMe3)'s Al bonded to 3 H and N; its sort is unchecked against measurements", "r²SCAN": 0.84, "HSE06": 0.84, "PBEsol": 0.81}], "agreement": {"margin": 0.1, "all methods": {"on_each_member's_sign": {"agree": 5, "disagree": 0, "too_close_to_tell": 1}, "on_each_pair's_order": {"agree": 14, "disagree": 0, "too_close_to_tell": 1}}, "PBEsol against r²SCAN": {"on_each_member's_sign": {"agree": 5, "disagree": 0, "too_close_to_tell": 1}, "on_each_pair's_order": {"agree": 14, "disagree": 0, "too_close_to_tell": 1}, "mean_difference": 0.0283, "mean_absolute_difference_as_percent_of_the_mean_size": 9.1, "mean_absolute_difference_in_changes_between_members_as_percent_of_their_mean_size": 9.9}, "RPBE against r²SCAN": {"on_each_member's_sign": {"agree": 4, "disagree": 0}, "on_each_pair's_order": {"agree": 5, "disagree": 0, "too_close_to_tell": 1}, "mean_difference": -0.138, "mean_absolute_difference_as_percent_of_the_mean_size": 37.2, "mean_absolute_difference_in_changes_between_members_as_percent_of_their_mean_size": 15.0}, "HSE06 against r²SCAN": {"on_each_member's_sign": {"agree": 2, "disagree": 0}, "on_each_pair's_order": {"agree": 1, "disagree": 0}, "mean_difference": 0.0, "mean_absolute_difference_as_percent_of_the_mean_size": 0.0, "mean_absolute_difference_in_changes_between_members_as_percent_of_their_mean_size": 0.0}}}, {"quantity": "N 1s binding energy from the Fermi level, in eV", "methods_and_checks": ["Plane-wave PAW DFT in VASP 6.6.1, as the difference of total energies with and without a core hole, corrected on a surface for the hole's periodic images. Each functional takes the same structure, which r²SCAN+rVV10 in our DFT code relaxed, mostly from a learned potential's proposal. Each element's binding energies are tied to one measured line, so the functionals' agreement on their size shows little, and it's their changes between members that test them. The runs have a frozen core, and on our test molecules r²SCAN's 2p shifts of Al, Si, P and S were on average 6 to 7% larger than all-electron PySCF's, by up to 0.6 eV, and some metals' were off by as large a share or more. A small shift whose initial- and final-state parts nearly cancel can be off by a larger one. A member with unlike atoms of an element gives the sort that its note names. Unless the quantity names an element, that atom can be of another element from one member to the next, as the one that binds comes first. Outside metals each face has its own zero, its vacuum level, so a change of binding energy between faces includes that of their potentials, and spectra wouldn't show it as it stands. Members can differ in their site and coverage, and their own records have the known errors."], "members": [{"member": "bare Cu(111)", "note": "1s of N in AlH3(NMe3), bonded to 3 C and Al; its own record has a doubt; its sort is unchecked against measurements. With a hole in every cell the work function is under 2 eV, so the species probably draws too many electrons.", "r²SCAN": 401.43, "RPBE": 401.49, "PBEsol": 401.46}, {"member": "bare Ru(0001)", "note": "1s of N in AlH3(NMe3), bonded to 3 C and Al; its own record has a doubt; its sort is unchecked against measurements. With a hole in every cell the work function is under 2 eV, so the species probably draws too many electrons.", "r²SCAN": 402.22, "RPBE": 402.22, "PBEsol": 402.22}, {"member": "Ru(0001), with a quarter layer of O in hcp hollows (2×2)", "note": "1s of N in AlH3(NMe3), bonded to 3 C and Al; its own record has a doubt; its sort is unchecked against measurements. With a hole in every cell the work function is under 2 eV, so the species probably draws too many electrons.", "r²SCAN": 400.18, "RPBE": 400.29, "PBEsol": 400.29}, {"member": "bare Mo(110)", "note": "1s of N in AlH3(NMe3), bonded to 3 C and Al; its own record has a doubt; its sort is unchecked against measurements. With a hole in every cell the work function is under 2 eV, so the species probably draws too many electrons.", "r²SCAN": 402.11, "RPBE": 402.12, "PBEsol": 402.13}], "agreement": {"margin": 0.1, "all methods": {"on_each_member's_sign": {"agree": 4, "disagree": 0}, "on_each_pair's_order": {"agree": 5, "disagree": 0, "too_close_to_tell": 1}}, "RPBE against r²SCAN": {"on_each_member's_sign": {"agree": 4, "disagree": 0}, "on_each_pair's_order": {"agree": 5, "disagree": 0, "too_close_to_tell": 1}, "mean_difference": 0.045, "mean_absolute_difference_as_percent_of_the_mean_size": 0.0, "mean_absolute_difference_in_changes_between_members_as_percent_of_their_mean_size": 5.6}, "PBEsol against r²SCAN": {"on_each_member's_sign": {"agree": 4, "disagree": 0}, "on_each_pair's_order": {"agree": 5, "disagree": 0, "too_close_to_tell": 1}, "mean_difference": 0.04, "mean_absolute_difference_as_percent_of_the_mean_size": 0.0, "mean_absolute_difference_in_changes_between_members_as_percent_of_their_mean_size": 5.0}}}, {"quantity": "shift from free AlH3(NMe3)'s N bonded to 3 C and Al, in eV", "methods_and_checks": ["Plane-wave PAW DFT in VASP 6.6.1, as the difference of total energies with and without a core hole, corrected on a surface for the hole's periodic images. Each functional takes the same structure, which r²SCAN+rVV10 in our DFT code relaxed, mostly from a learned potential's proposal. Each element's binding energies are tied to one measured line, so the functionals' agreement on their size shows little, and it's their changes between members that test them. The runs have a frozen core, and on our test molecules r²SCAN's 2p shifts of Al, Si, P and S were on average 6 to 7% larger than all-electron PySCF's, by up to 0.6 eV, and some metals' were off by as large a share or more. A small shift whose initial- and final-state parts nearly cancel can be off by a larger one. A member with unlike atoms of an element gives the sort that its note names. Unless the quantity names an element, that atom can be of another element from one member to the next, as the one that binds comes first. Outside metals each face has its own zero, its vacuum level, so a change of binding energy between faces includes that of their potentials, and spectra wouldn't show it as it stands. Members can differ in their site and coverage, and their own records have the known errors."], "members": [{"member": "bare Cu(111)", "note": "1s of N in AlH3(NMe3), bonded to 3 C and Al; counted from free AlH3(NMe3)'s N bonded to 3 C and Al; its own record has a doubt; its sort is unchecked against measurements. With a hole in every cell the work function is under 2 eV, so the species probably draws too many electrons.", "r²SCAN": -0.29, "RPBE": -0.42, "PBEsol": -0.32}, {"member": "bare Ru(0001)", "note": "1s of N in AlH3(NMe3), bonded to 3 C and Al; counted from free AlH3(NMe3)'s N bonded to 3 C and Al; its own record has a doubt; its sort is unchecked against measurements. With a hole in every cell the work function is under 2 eV, so the species probably draws too many electrons.", "r²SCAN": 0.7, "RPBE": 0.57, "PBEsol": 0.69}, {"member": "Ru(0001), with a quarter layer of O in hcp hollows (2×2)", "note": "1s of N in AlH3(NMe3), bonded to 3 C and Al; counted from free AlH3(NMe3)'s N bonded to 3 C and Al; its own record has a doubt; its sort is unchecked against measurements. With a hole in every cell the work function is under 2 eV, so the species probably draws too many electrons.", "r²SCAN": -1.17, "RPBE": -1.21, "PBEsol": -1.11}, {"member": "bare Mo(110)", "note": "1s of N in AlH3(NMe3), bonded to 3 C and Al; counted from free AlH3(NMe3)'s N bonded to 3 C and Al; its own record has a doubt; its sort is unchecked against measurements. With a hole in every cell the work function is under 2 eV, so the species probably draws too many electrons.", "r²SCAN": 0.18, "RPBE": 0.04, "PBEsol": 0.17}, {"member": "hydroxylated α-Al₂O₃(0001), with 15.3 bridging OH per nm²", "note": "1s of N in AlH3(NMe3), bonded to 3 C and Al; counted from free AlH3(NMe3)'s N bonded to 3 C and Al; its sort is unchecked against measurements", "r²SCAN": -1.65, "HSE06": -1.65, "PBEsol": -1.64}, {"member": "α-cristobalite SiO₂(101) with 4.9 single silanols per nm²", "note": "1s of N in AlH3(NMe3) (which has no bond to the surface), bonded to 3 C and Al; counted from free AlH3(NMe3)'s N bonded to 3 C and Al; its sort is unchecked against measurements", "r²SCAN": 0.18, "HSE06": 0.2, "PBEsol": 0.15}], "agreement": {"margin": 0.1, "all methods": {"on_each_member's_sign": {"agree": 5, "disagree": 0, "too_close_to_tell": 1}, "on_each_pair's_order": {"agree": 14, "disagree": 0, "too_close_to_tell": 1}}, "PBEsol against r²SCAN": {"on_each_member's_sign": {"agree": 6, "disagree": 0}, "on_each_pair's_order": {"agree": 14, "disagree": 0, "too_close_to_tell": 1}, "mean_difference": -0.00167, "mean_absolute_difference_as_percent_of_the_mean_size": 3.6, "mean_absolute_difference_in_changes_between_members_as_percent_of_their_mean_size": 3.5}, "RPBE against r²SCAN": {"on_each_member's_sign": {"agree": 3, "disagree": 0, "too_close_to_tell": 1}, "on_each_pair's_order": {"agree": 6, "disagree": 0}, "mean_difference": -0.11, "mean_absolute_difference_as_percent_of_the_mean_size": 18.8, "mean_absolute_difference_in_changes_between_members_as_percent_of_their_mean_size": 4.9}, "HSE06 against r²SCAN": {"on_each_member's_sign": {"agree": 2, "disagree": 0}, "on_each_pair's_order": {"agree": 1, "disagree": 0}, "mean_difference": 0.01, "mean_absolute_difference_as_percent_of_the_mean_size": 1.1, "mean_absolute_difference_in_changes_between_members_as_percent_of_their_mean_size": 1.1}}}, {"quantity": "C 1s binding energy from the Fermi level, in eV", "methods_and_checks": ["Plane-wave PAW DFT in VASP 6.6.1, as the difference of total energies with and without a core hole, corrected on a surface for the hole's periodic images. Each functional takes the same structure, which r²SCAN+rVV10 in our DFT code relaxed, mostly from a learned potential's proposal. Each element's binding energies are tied to one measured line, so the functionals' agreement on their size shows little, and it's their changes between members that test them. The runs have a frozen core, and on our test molecules r²SCAN's 2p shifts of Al, Si, P and S were on average 6 to 7% larger than all-electron PySCF's, by up to 0.6 eV, and some metals' were off by as large a share or more. A small shift whose initial- and final-state parts nearly cancel can be off by a larger one. A member with unlike atoms of an element gives the sort that its note names. Unless the quantity names an element, that atom can be of another element from one member to the next, as the one that binds comes first. Outside metals each face has its own zero, its vacuum level, so a change of binding energy between faces includes that of their potentials, and spectra wouldn't show it as it stands. Members can differ in their site and coverage, and their own records have the known errors."], "members": [{"member": "bare Cu(111)", "note": "1s of C in AlH3(NMe3), bonded to 3 H and N; its own record has a doubt; its sort is unchecked against measurements. With a hole in every cell the work function is under 2 eV, so the species probably draws too many electrons.", "r²SCAN": 287.24, "RPBE": 287.12, "PBEsol": 287.05}, {"member": "bare Ru(0001)", "note": "1s of C in AlH3(NMe3), bonded to 3 H and N; its own record has a doubt; its sort is unchecked against measurements. With a hole in every cell the work function is under 2 eV, so the species probably draws too many electrons.", "r²SCAN": 287.59, "RPBE": 287.46, "PBEsol": 287.39}, {"member": "Ru(0001), with a quarter layer of O in hcp hollows (2×2)", "note": "1s of C in AlH3(NMe3), bonded to 3 H and N; its own record has a doubt; its sort is unchecked against measurements. With a hole in every cell the work function is under 2 eV, so the species probably draws too many electrons.", "r²SCAN": 285.75, "RPBE": 285.86, "PBEsol": 285.69}, {"member": "bare Mo(110)", "note": "1s of C in AlH3(NMe3), bonded to 3 H and N; its own record has a doubt; its sort is unchecked against measurements. With a hole in every cell the work function is under 2 eV, so the species probably draws too many electrons.", "r²SCAN": 287.57, "RPBE": 287.45, "PBEsol": 287.39}], "agreement": {"margin": 0.1, "all methods": {"on_each_member's_sign": {"agree": 4, "disagree": 0}, "on_each_pair's_order": {"agree": 5, "disagree": 0, "too_close_to_tell": 1}}, "RPBE against r²SCAN": {"on_each_member's_sign": {"agree": 4, "disagree": 0}, "on_each_pair's_order": {"agree": 5, "disagree": 0, "too_close_to_tell": 1}, "mean_difference": -0.065, "mean_absolute_difference_as_percent_of_the_mean_size": 0.0, "mean_absolute_difference_in_changes_between_members_as_percent_of_their_mean_size": 12.3}, "PBEsol against r²SCAN": {"on_each_member's_sign": {"agree": 4, "disagree": 0}, "on_each_pair's_order": {"agree": 5, "disagree": 0, "too_close_to_tell": 1}, "mean_difference": -0.157, "mean_absolute_difference_as_percent_of_the_mean_size": 0.1, "mean_absolute_difference_in_changes_between_members_as_percent_of_their_mean_size": 7.4}}}, {"quantity": "shift from free AlH3(NMe3)'s C bonded to 3 H and N, in eV", "methods_and_checks": ["Plane-wave PAW DFT in VASP 6.6.1, as the difference of total energies with and without a core hole, corrected on a surface for the hole's periodic images. Each functional takes the same structure, which r²SCAN+rVV10 in our DFT code relaxed, mostly from a learned potential's proposal. Each element's binding energies are tied to one measured line, so the functionals' agreement on their size shows little, and it's their changes between members that test them. The runs have a frozen core, and on our test molecules r²SCAN's 2p shifts of Al, Si, P and S were on average 6 to 7% larger than all-electron PySCF's, by up to 0.6 eV, and some metals' were off by as large a share or more. A small shift whose initial- and final-state parts nearly cancel can be off by a larger one. A member with unlike atoms of an element gives the sort that its note names. Unless the quantity names an element, that atom can be of another element from one member to the next, as the one that binds comes first. Outside metals each face has its own zero, its vacuum level, so a change of binding energy between faces includes that of their potentials, and spectra wouldn't show it as it stands. Members can differ in their site and coverage, and their own records have the known errors."], "members": [{"member": "bare Cu(111)", "note": "1s of C in AlH3(NMe3), bonded to 3 H and N; counted from free AlH3(NMe3)'s C bonded to 3 H and N; its own record has a doubt; its sort is unchecked against measurements. With a hole in every cell the work function is under 2 eV, so the species probably draws too many electrons.", "r²SCAN": -0.05, "RPBE": -0.33, "PBEsol": -0.14}, {"member": "bare Ru(0001)", "note": "1s of C in AlH3(NMe3), bonded to 3 H and N; counted from free AlH3(NMe3)'s C bonded to 3 H and N; its own record has a doubt; its sort is unchecked against measurements. With a hole in every cell the work function is under 2 eV, so the species probably draws too many electrons.", "r²SCAN": 0.5, "RPBE": 0.27, "PBEsol": 0.46}, {"member": "Ru(0001), with a quarter layer of O in hcp hollows (2×2)", "note": "1s of C in AlH3(NMe3), bonded to 3 H and N; counted from free AlH3(NMe3)'s C bonded to 3 H and N; its own record has a doubt; its sort is unchecked against measurements. With a hole in every cell the work function is under 2 eV, so the species probably draws too many electrons.", "r²SCAN": -1.17, "RPBE": -1.18, "PBEsol": -1.11}, {"member": "bare Mo(110)", "note": "1s of C in AlH3(NMe3), bonded to 3 H and N; counted from free AlH3(NMe3)'s C bonded to 3 H and N; its own record has a doubt; its sort is unchecked against measurements. With a hole in every cell the work function is under 2 eV, so the species probably draws too many electrons.", "r²SCAN": 0.06, "RPBE": -0.17, "PBEsol": 0.02}, {"member": "hydroxylated α-Al₂O₃(0001), with 15.3 bridging OH per nm²", "note": "1s of C in AlH3(NMe3), bonded to 3 H and N; counted from free AlH3(NMe3)'s C bonded to 3 H and N; its sort is unchecked against measurements", "r²SCAN": -1.26, "HSE06": -1.26, "PBEsol": -1.26}, {"member": "α-cristobalite SiO₂(101) with 4.9 single silanols per nm²", "note": "1s of C in AlH3(NMe3) (which has no bond to the surface), bonded to 3 H and N; counted from free AlH3(NMe3)'s C bonded to 3 H and N; its sort is unchecked against measurements", "r²SCAN": -0.03, "HSE06": -0.02, "PBEsol": -0.06}], "agreement": {"margin": 0.1, "all methods": {"on_each_member's_sign": {"agree": 3, "disagree": 0, "too_close_to_tell": 3}, "on_each_pair's_order": {"agree": 12, "disagree": 0, "too_close_to_tell": 3}}, "PBEsol against r²SCAN": {"on_each_member's_sign": {"agree": 3, "disagree": 0, "too_close_to_tell": 3}, "on_each_pair's_order": {"agree": 12, "disagree": 0, "too_close_to_tell": 3}, "mean_difference": -0.0233, "mean_absolute_difference_as_percent_of_the_mean_size": 8.5, "mean_absolute_difference_in_changes_between_members_as_percent_of_their_mean_size": 7.0}, "RPBE against r²SCAN": {"on_each_member's_sign": {"agree": 2, "disagree": 0, "too_close_to_tell": 2}, "on_each_pair's_order": {"agree": 6, "disagree": 0}, "mean_difference": -0.188, "mean_absolute_difference_as_percent_of_the_mean_size": 42.1, "mean_absolute_difference_in_changes_between_members_as_percent_of_their_mean_size": 15.8}, "HSE06 against r²SCAN": {"on_each_member's_sign": {"agree": 1, "disagree": 0, "too_close_to_tell": 1}, "on_each_pair's_order": {"agree": 1, "disagree": 0}, "mean_difference": 0.005, "mean_absolute_difference_as_percent_of_the_mean_size": 0.8, "mean_absolute_difference_in_changes_between_members_as_percent_of_their_mean_size": 0.8}}}, {"quantity": "shift from the substrate's own line, of a surface atom that the species has changed, in eV", "methods_and_checks": ["Plane-wave PAW DFT in VASP 6.6.1, as the difference of total energies with and without a core hole, corrected on a surface for the hole's periodic images. Each functional takes the same structure, which r²SCAN+rVV10 in our DFT code relaxed, mostly from a learned potential's proposal. Each element's binding energies are tied to one measured line, so the functionals' agreement on their size shows little, and it's their changes between members that test them. The runs have a frozen core, and on our test molecules r²SCAN's 2p shifts of Al, Si, P and S were on average 6 to 7% larger than all-electron PySCF's, by up to 0.6 eV, and some metals' were off by as large a share or more. A small shift whose initial- and final-state parts nearly cancel can be off by a larger one. A member with unlike atoms of an element gives the sort that its note names. Unless the quantity names an element, that atom can be of another element from one member to the next, as the one that binds comes first. Outside metals each face has its own zero, its vacuum level, so a change of binding energy between faces includes that of their potentials, and spectra wouldn't show it as it stands. Members can differ in their site and coverage, and their own records have the known errors."], "members": [{"member": "bare Cu(111)", "note": "2p3/2 of surface Cu bonded to H and 9 Cu, and to Al of the species; its sort is unchecked against measurements", "r²SCAN": 0.45, "RPBE": 0.44, "PBEsol": 0.45}, {"member": "bare Ru(0001)", "note": "3d5/2 of surface Ru bonded to H and 9 Ru, and to Al of the species; its sort is unchecked against measurements", "r²SCAN": -0.24, "RPBE": -0.24, "PBEsol": -0.26}, {"member": "Ru(0001), with a quarter layer of O in hcp hollows (2×2)", "note": "3d5/2 of surface Ru bonded to H and 9 Ru; its sort is unchecked against measurements", "r²SCAN": -0.34, "RPBE": -0.31, "PBEsol": -0.32}, {"member": "bare Mo(110)", "note": "3d5/2 of surface Mo bonded to H and 10 Mo, and to Al of the species; its sort is unchecked against measurements", "r²SCAN": -0.27, "RPBE": -0.27, "PBEsol": -0.28}, {"member": "hydroxylated α-Al₂O₃(0001), with 15.3 bridging OH per nm²", "note": "1s of surface O bonded to H and 2 Al, and to Al of the species; its sort is unchecked against measurements", "r²SCAN": 1.97, "HSE06": 1.96, "PBEsol": 1.82}], "agreement": {"margin": 0.1, "all methods": {"on_each_member's_sign": {"agree": 5, "disagree": 0}, "on_each_pair's_order": {"agree": 7, "disagree": 0, "too_close_to_tell": 3}}, "PBEsol against r²SCAN": {"on_each_member's_sign": {"agree": 5, "disagree": 0}, "on_each_pair's_order": {"agree": 7, "disagree": 0, "too_close_to_tell": 3}, "mean_difference": -0.032, "mean_absolute_difference_as_percent_of_the_mean_size": 6.1, "mean_absolute_difference_in_changes_between_members_as_percent_of_their_mean_size": 6.7}, "RPBE against r²SCAN": {"on_each_member's_sign": {"agree": 4, "disagree": 0}, "on_each_pair's_order": {"agree": 3, "disagree": 0, "too_close_to_tell": 3}, "mean_difference": 0.005, "mean_absolute_difference_as_percent_of_the_mean_size": 3.1, "mean_absolute_difference_in_changes_between_members_as_percent_of_their_mean_size": 5.0}}}, {"quantity": "Al 2p3/2 binding energy from the clean face's vacuum level, in eV", "methods_and_checks": ["Plane-wave PAW DFT in VASP 6.6.1, as the difference of total energies with and without a core hole, corrected on a surface for the hole's periodic images. Each functional takes the same structure, which r²SCAN+rVV10 in our DFT code relaxed, mostly from a learned potential's proposal. Each element's binding energies are tied to one measured line, so the functionals' agreement on their size shows little, and it's their changes between members that test them. The runs have a frozen core, and on our test molecules r²SCAN's 2p shifts of Al, Si, P and S were on average 6 to 7% larger than all-electron PySCF's, by up to 0.6 eV, and some metals' were off by as large a share or more. A small shift whose initial- and final-state parts nearly cancel can be off by a larger one. A member with unlike atoms of an element gives the sort that its note names. Unless the quantity names an element, that atom can be of another element from one member to the next, as the one that binds comes first. Outside metals each face has its own zero, its vacuum level, so a change of binding energy between faces includes that of their potentials, and spectra wouldn't show it as it stands. Members can differ in their site and coverage, and their own records have the known errors."], "members": [{"member": "hydroxylated α-Al₂O₃(0001), with 15.3 bridging OH per nm²", "note": "2p3/2 of Al in AlH3(NMe3), bonded to 3 H and N, and to O of the surface; its sort is unchecked against measurements", "r²SCAN": 77.4, "HSE06": 77.34, "PBEsol": 77.3}, {"member": "α-cristobalite SiO₂(101) with 4.9 single silanols per nm²", "note": "2p3/2 of Al in AlH3(NMe3) (which has no bond to the surface), bonded to 3 H and N; its sort is unchecked against measurements", "r²SCAN": 79.32, "HSE06": 79.26, "PBEsol": 79.23}], "agreement": {"margin": 0.1, "all methods": {"on_each_member's_sign": {"agree": 2, "disagree": 0}, "on_each_pair's_order": {"agree": 1, "disagree": 0}}, "HSE06 against r²SCAN": {"on_each_member's_sign": {"agree": 2, "disagree": 0}, "on_each_pair's_order": {"agree": 1, "disagree": 0}, "mean_difference": -0.06, "mean_absolute_difference_as_percent_of_the_mean_size": 0.1, "mean_absolute_difference_in_changes_between_members_as_percent_of_their_mean_size": 0.0}, "PBEsol against r²SCAN": {"on_each_member's_sign": {"agree": 2, "disagree": 0}, "on_each_pair's_order": {"agree": 1, "disagree": 0}, "mean_difference": -0.095, "mean_absolute_difference_as_percent_of_the_mean_size": 0.1, "mean_absolute_difference_in_changes_between_members_as_percent_of_their_mean_size": 0.5}}}, {"quantity": "N 1s binding energy from the clean face's vacuum level, in eV", "methods_and_checks": ["Plane-wave PAW DFT in VASP 6.6.1, as the difference of total energies with and without a core hole, corrected on a surface for the hole's periodic images. Each functional takes the same structure, which r²SCAN+rVV10 in our DFT code relaxed, mostly from a learned potential's proposal. Each element's binding energies are tied to one measured line, so the functionals' agreement on their size shows little, and it's their changes between members that test them. The runs have a frozen core, and on our test molecules r²SCAN's 2p shifts of Al, Si, P and S were on average 6 to 7% larger than all-electron PySCF's, by up to 0.6 eV, and some metals' were off by as large a share or more. A small shift whose initial- and final-state parts nearly cancel can be off by a larger one. A member with unlike atoms of an element gives the sort that its note names. Unless the quantity names an element, that atom can be of another element from one member to the next, as the one that binds comes first. Outside metals each face has its own zero, its vacuum level, so a change of binding energy between faces includes that of their potentials, and spectra wouldn't show it as it stands. Members can differ in their site and coverage, and their own records have the known errors."], "members": [{"member": "hydroxylated α-Al₂O₃(0001), with 15.3 bridging OH per nm²", "note": "1s of N in AlH3(NMe3), bonded to 3 C and Al; its sort is unchecked against measurements", "r²SCAN": 404.92, "HSE06": 404.96, "PBEsol": 405.06}, {"member": "α-cristobalite SiO₂(101) with 4.9 single silanols per nm²", "note": "1s of N in AlH3(NMe3) (which has no bond to the surface), bonded to 3 C and Al; its sort is unchecked against measurements", "r²SCAN": 406.74, "HSE06": 406.81, "PBEsol": 406.86}], "agreement": {"margin": 0.1, "all methods": {"on_each_member's_sign": {"agree": 2, "disagree": 0}, "on_each_pair's_order": {"agree": 1, "disagree": 0}}, "HSE06 against r²SCAN": {"on_each_member's_sign": {"agree": 2, "disagree": 0}, "on_each_pair's_order": {"agree": 1, "disagree": 0}, "mean_difference": 0.055, "mean_absolute_difference_as_percent_of_the_mean_size": 0.0, "mean_absolute_difference_in_changes_between_members_as_percent_of_their_mean_size": 1.6}, "PBEsol against r²SCAN": {"on_each_member's_sign": {"agree": 2, "disagree": 0}, "on_each_pair's_order": {"agree": 1, "disagree": 0}, "mean_difference": 0.13, "mean_absolute_difference_as_percent_of_the_mean_size": 0.0, "mean_absolute_difference_in_changes_between_members_as_percent_of_their_mean_size": 1.1}}}, {"quantity": "C 1s binding energy from the clean face's vacuum level, in eV", "methods_and_checks": ["Plane-wave PAW DFT in VASP 6.6.1, as the difference of total energies with and without a core hole, corrected on a surface for the hole's periodic images. Each functional takes the same structure, which r²SCAN+rVV10 in our DFT code relaxed, mostly from a learned potential's proposal. Each element's binding energies are tied to one measured line, so the functionals' agreement on their size shows little, and it's their changes between members that test them. The runs have a frozen core, and on our test molecules r²SCAN's 2p shifts of Al, Si, P and S were on average 6 to 7% larger than all-electron PySCF's, by up to 0.6 eV, and some metals' were off by as large a share or more. A small shift whose initial- and final-state parts nearly cancel can be off by a larger one. A member with unlike atoms of an element gives the sort that its note names. Unless the quantity names an element, that atom can be of another element from one member to the next, as the one that binds comes first. Outside metals each face has its own zero, its vacuum level, so a change of binding energy between faces includes that of their potentials, and spectra wouldn't show it as it stands. Members can differ in their site and coverage, and their own records have the known errors."], "members": [{"member": "hydroxylated α-Al₂O₃(0001), with 15.3 bridging OH per nm²", "note": "1s of C in AlH3(NMe3), bonded to 3 H and N; its sort is unchecked against measurements", "r²SCAN": 290.88, "HSE06": 290.89, "PBEsol": 290.85}, {"member": "α-cristobalite SiO₂(101) with 4.9 single silanols per nm²", "note": "1s of C in AlH3(NMe3) (which has no bond to the surface), bonded to 3 H and N; its sort is unchecked against measurements", "r²SCAN": 292.11, "HSE06": 292.13, "PBEsol": 292.05}], "agreement": {"margin": 0.1, "all methods": {"on_each_member's_sign": {"agree": 2, "disagree": 0}, "on_each_pair's_order": {"agree": 1, "disagree": 0}}, "HSE06 against r²SCAN": {"on_each_member's_sign": {"agree": 2, "disagree": 0}, "on_each_pair's_order": {"agree": 1, "disagree": 0}, "mean_difference": 0.015, "mean_absolute_difference_as_percent_of_the_mean_size": 0.0, "mean_absolute_difference_in_changes_between_members_as_percent_of_their_mean_size": 0.8}, "PBEsol against r²SCAN": {"on_each_member's_sign": {"agree": 2, "disagree": 0}, "on_each_pair's_order": {"agree": 1, "disagree": 0}, "mean_difference": -0.045, "mean_absolute_difference_as_percent_of_the_mean_size": 0.0, "mean_absolute_difference_in_changes_between_members_as_percent_of_their_mean_size": 2.4}}}]}